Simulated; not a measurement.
{"property": "core-level binding energies and their shifts (XPS)", "surface": "bare InAs(110)", "species": "What this step leaves on the surface.", "step": "Dissociative adsorption, on bare InAs(110): SiMe₃(NMe₂) dissociates at its bond to NMe₂", "equation": "SiMe₃(NMe₂) → SiMe₃* + NMe₂*", "notation": "A star marks what is bound to the surface. Me is methyl and NMe₂ is dimethylamido.", "molecules": ["SiMe₃(NMe₂), (dimethylamino)trimethylsilane (DMATMS)"], "structure_from": "r²SCAN+rVV10 in our DFT code relaxed it, after a search with a learned potential. In that functional the step's energy is -0.31 eV, where a negative one is downhill. That doesn't show that the step occurs, and the product may have lower forms.", "series": ["Core levels after a step on several surfaces: SiMe₃(NMe₂) dissociates at its bond to NMe₂, changing the surface"], "slab": "The slab was cut from the bulk crystal, with 5 atomic layers and a bare, relaxed back. The lowest 2 are held. Here its cell has 30 In, 30 As, Si, 5 C, 15 H and N in all, on 1.57 nm², which makes 0.64 of the added species per nm².", "definition": "A binding energy is the energy that takes one electron out of that atom's core shell, with the other electrons relaxed and the nuclei held, as in the main line of an X-ray photoelectron spectrum (XPS). It counts from the clean face's vacuum level, with the substrate's own lines held where they are on the clean face, as spectra are aligned in practice. A measured spectrum counts from the sample's Fermi level, and so lies several eV lower, so it's the distances between the lines here, the substrate's included, that compare with one. A shift is this line less the other, so that a positive one is a higher binding energy. Its initial-state part is the change in the depth of the shell's Kohn–Sham level without a hole, and its final-state part is the rest, which is negative where the hole is better screened. Satellites, multiplets and vibrations are left out.", "method": "Plane-wave PAW DFT in VASP 6.6.1, in r²SCAN, HSE06 and PBEsol, all on that one structure, with a cutoff of 450 eV, real-space projectors, Gaussian smearing of 0.05 eV, a shifted 2×2 mesh, and the Coulomb kernel cut off across the vacuum. The PAW files are In_d, As_GW, Si_GW, C, H and N_GW. Each energy is the difference of two self-consistent total energies, with and without the hole (ΔSCF). The hole is spherical and has no spin, and the rest of the core is frozen. The runs have no spin. The electron leaves the slab. Our own classical correction turns the thin slab, with a hole in every cell, into a thick solid with one hole. It treats the hole as a charge in a layered dielectric (after Komsa and Pasquarello, Phys. Rev. Lett. 110, 095505, 2013), whose permittivity is the slab's own answer to a field in r²SCAN. With a hole the bands' fillings are held, with few or no empty bands, so VASP's warnings of too few bands and of their order are expected. The energy is minimised until a step gains under 3 meV, or for at most 16 steps (twice, if those still gain over 30), in PBEsol from the ground state's orbitals, and then in each other functional from the last one's. That aims at the state which grows out of the ground state, though where the hole pulls an empty level down, electrons can drift into it. HSE06 took one point of that mesh, plus r²SCAN's change from there to the whole mesh. Charges are Bader's, from critic2, and count the hole's own. They're only a rough guide to a shift, since a hole makes its atom's basin swell, and the border between two atoms of one element moves easily. So a species' gain of Bader electrons overstates what the hole draws from the slab, most of all where its atom is bonded to the surface. A bond here is a distance within about 0.4 Å of the sum of two covalent radii. For H that is 0.3 Å, so a line's fragment may be named without an H that bridges to the surface.", "scale": "The calculation gives only differences, so each functional is made to match one measured line of each element, which no shift depends on: Si 2p3/2 at 107.1 eV in SiH4 gas (our estimate from the 107.3 eV that Ozaki et al., 2016 give for Si 2p, which we take for the doublet's centre); N 1s at 405.52 eV in NH3 gas (as given by Jana and Herbert, 2023); C 1s at 290.84 eV in CH4 gas (as given by Wang and Chong, 2025); In 3d5/2 at 443.9 eV from the Fermi level in indium (as given by the X-Ray Data Booklet), with HSE06 made to match r²SCAN on InMe3 gas instead; As 3d5/2 at 41.7 eV from the Fermi level in arsenic (as given by the X-Ray Data Booklet), with HSE06 made to match r²SCAN on AsH3 gas instead. ", "known_errors": "Our lab check was on bare and ended faces of Si, Ge, diamond and SiC, small organic molecules on Si and Ge, and bare III–V faces. r²SCAN missed 31 measured shifts between two lines of one element in one sample by 0.12 eV on average, or 25% of their mean size (HSE06 by 0.12 eV and PBEsol by 0.14 eV), and by 0.6 at most, and had the right sign in 24 of the 25 of 0.2 eV or more. It missed 6 distances between lines of unlike elements by 0.17 eV on average, or 0.06% (HSE06 by 0.16 eV and PBEsol by 0.24 eV), and by 0.3 at most. In a change of those from one species or surface to another it missed by 0.23 eV, or 25% of the changes' mean size. That met our own marks. It had no case like this one, with such a species on this sort of substrate, so these values' errors may be larger. The scale of In and As is set in a metallic crystal, and carries over to other materials less well. On such scales r²SCAN's binding energies of gases were off from measurements by -0.1 to +0.1 eV for Sn, -1.2 to -0.3 eV for Ti, -1.1 to -0.3 eV for Cr, +0.3 to +0.4 eV for Fe and +0.2 to +0.9 eV for Co (at most 0.3%), and no other element was tested. A distance between such a line and another element's has that error too, and shifts between like compounds should be surer. On the molecules by which we chose the PAW files, r²SCAN's shifts differed on average from those of all-electron PySCF, whose whole core relaxes, by 0.18 eV for Si (7%; 6 molecules; 0.11 eV in the final-state part alone), 0.04 eV for N (1%; 8 molecules; 0.02 eV in the final-state part alone), 0.05 eV for C (1%; 10 molecules; 0.03 eV in the final-state part alone), 0.04 eV for In (2%; 3 molecules; 0.08 eV in the final-state part alone) and 0.07 eV for As (3%; 3 molecules; 0.03 eV in the final-state part alone). In tests on a few insulators and semiconductors, a line moved by 0.03 eV on average and 0.16 at most with the holes twice as far apart, at the same coverage (21 holes, in PBEsol); by 0.03 eV on average and 0.10 at most with a thicker slab (9 holes, in PBEsol); by 0.01 eV on average and 0.08 at most with a finer k-mesh (15 holes, in PBEsol); by 0.03 eV on average and 0.13 at most with a cutoff of 600 eV and exact projectors (9 holes, in r²SCAN). Between our thin slabs of one compound, the distance of the substrate's own lines from each other varies by up to about 0.4 eV (0.7 in SrTiO₃). No shift of a surface species from a free molecule was checked against measurements, and such a one also has the error of the face's vacuum level. The lines are for this coverage, and include the field of the species in the other cells. In three PBEsol tests outside metals, a quarter of the coverage moved a line by 0.14 to 0.37 eV, or 14 to 27% of the species' change to the vacuum level. A line also depends on its structure: bonds 0.02 Å shorter moved one molecule's Hf 4f by 0.22 eV.", "substrate": {"about": "Its own lines are of a hole on one atom near the clean slab's middle, which is only 5 Å under its outermost atoms, moved by their initial-state shifts to the mean of that element's atoms there.", "binding_energy_eV": {"In 3d5/2": {"r²SCAN": 449.02, "HSE06": 448.98, "PBEsol": 448.92}, "As 3d5/2": {"r²SCAN": 45.34, "HSE06": 45.39, "PBEsol": 45.45}}, "electronic_permittivity_in_the_slab's_middle_in_r²SCAN": 12.3, "change_of_the_vacuum_level_from_the_clean_face's_in_r²SCAN_eV": -0.26}, "lines": [{"line": "Si 2p3/2", "atom": "Si1", "which_is": "Si in C3H9Si, bonded to 3 C, and to As of the surface", "atoms_like_it_with_itself": 1, "bond_lengths_ang": {"C": [1.86, 1.87, 1.87], "surface As": [2.37]}, "height_over_the_clean_face's_outermost_heavy_atom_ang": 1.7, "binding_energy_eV": {"r²SCAN": 104.95, "HSE06": 104.93, "PBEsol": 104.92}, "shifts": [{"from": "free SiMe3(NMe2)'s Si bonded to N and 3 C", "eV": {"r²SCAN": -0.9, "HSE06": -0.95, "PBEsol": -0.94}, "initial-state_part_in_r²SCAN_eV": 1.11, "final-state_part_in_r²SCAN_eV": -2.01}], "in_r²SCAN": {"bader_charge_without_and_with_the_hole_e": [2.56, 1.35], "species'_gain_of_bader_electrons_with_the_hole": 0.86, "correction_for_the_hole's_images_already_included_eV": 2.19}}, {"line": "N 1s", "atom": "N2", "which_is": "N in C2H6N, bonded to 2 C, and to In of the surface", "atoms_like_it_with_itself": 1, "bond_lengths_ang": {"C": [1.44, 1.45], "surface In": [2.08]}, "height_over_the_clean_face's_outermost_heavy_atom_ang": 1.7, "binding_energy_eV": {"r²SCAN": 401.55, "HSE06": 401.5, "PBEsol": 401.76}, "shifts": [{"from": "free SiMe3(NMe2)'s N bonded to 2 C and Si", "eV": {"r²SCAN": -2.18, "HSE06": -2.26, "PBEsol": -2.12}, "initial-state_part_in_r²SCAN_eV": 0.16, "final-state_part_in_r²SCAN_eV": -2.34}], "in_r²SCAN": {"bader_charge_without_and_with_the_hole_e": [-1.25, -1.19], "species'_gain_of_bader_electrons_with_the_hole": 0.35, "correction_for_the_hole's_images_already_included_eV": 2.21}}, {"line": "C 1s", "atom": "C3", "which_is": "C in C3H9Si, bonded to 3 H and Si", "atoms_like_it_with_itself": 3, "bond_lengths_ang": {"H": [1.09, 1.09, 1.09], "Si": [1.87]}, "height_over_the_clean_face's_outermost_heavy_atom_ang": 2.1, "binding_energy_eV": {"r²SCAN": 288.79, "HSE06": 288.76, "PBEsol": 288.78}, "shifts": [{"from": "free SiMe3(NMe2)'s C bonded to 3 H and Si", "eV": {"r²SCAN": -0.88, "HSE06": -0.93, "PBEsol": -0.96}, "initial-state_part_in_r²SCAN_eV": 0.77, "final-state_part_in_r²SCAN_eV": -1.65}], "in_r²SCAN": {"bader_charge_without_and_with_the_hole_e": [-0.71, -1.41], "species'_gain_of_bader_electrons_with_the_hole": 0.31, "range_of_the_like_atoms'_initial-state_shifts_from_this_one_eV": [-0.04, 0.22], "correction_for_the_hole's_images_already_included_eV": 2.3}}, {"line": "C 1s", "atom": "C4", "which_is": "C in C2H6N, bonded to 3 H and N", "atoms_like_it_with_itself": 2, "bond_lengths_ang": {"H": [1.09, 1.1, 1.1], "N": [1.45]}, "height_over_the_clean_face's_outermost_heavy_atom_ang": 2.5, "binding_energy_eV": {"r²SCAN": 289.51, "HSE06": 289.45, "PBEsol": 289.52}, "shifts": [{"from": "free SiMe3(NMe2)'s C bonded to 3 H and N", "eV": {"r²SCAN": -1.65, "HSE06": -1.72, "PBEsol": -1.63}, "initial-state_part_in_r²SCAN_eV": -0.02, "final-state_part_in_r²SCAN_eV": -1.63}], "in_r²SCAN": {"bader_charge_without_and_with_the_hole_e": [0.35, -0.77], "species'_gain_of_bader_electrons_with_the_hole": 0.22, "correction_for_the_hole's_images_already_included_eV": 2.35}}, {"line": "In 3d5/2", "atom": "In5", "which_is": "surface In bonded to 3 As, and to N of the species", "atoms_like_it_with_itself": 1, "bond_lengths_ang": {"As": [2.62, 2.67, 2.72], "species N": [2.08]}, "height_over_the_clean_face's_outermost_heavy_atom_ang": -0.2, "binding_energy_eV": {"r²SCAN": 448.65, "HSE06": 448.62, "PBEsol": 448.59}, "shifts": [{"from": "the substrate's own line", "eV": {"r²SCAN": -0.37, "HSE06": -0.36, "PBEsol": -0.32}, "initial-state_part_in_r²SCAN_eV": -0.62, "final-state_part_in_r²SCAN_eV": 0.25}], "in_r²SCAN": {"bader_charge_without_and_with_the_hole_e": [1.03, 1.17], "correction_for_the_hole's_images_already_included_eV": 2.0}}, {"line": "As 3d5/2", "atom": "As6", "which_is": "surface As bonded to 3 In, and to Si of the species", "atoms_like_it_with_itself": 1, "bond_lengths_ang": {"In": [2.62, 2.65, 2.72], "species Si": [2.37]}, "height_over_the_clean_face's_outermost_heavy_atom_ang": -0.3, "binding_energy_eV": {"r²SCAN": 45.54, "HSE06": 45.59, "PBEsol": 45.62}, "shifts": [{"from": "the substrate's own line", "eV": {"r²SCAN": 0.2, "HSE06": 0.2, "PBEsol": 0.17}, "initial-state_part_in_r²SCAN_eV": -0.06, "final-state_part_in_r²SCAN_eV": 0.26}], "in_r²SCAN": {"bader_charge_without_and_with_the_hole_e": [-1.01, -0.98], "correction_for_the_hole's_images_already_included_eV": 1.99}}], "agreement_of_the_functionals": {"shifts_whose_sign_they_agree_on": 6, "shifts_whose_sign_they_disagree_on": 0, "their_mean_span": "0.07 eV, or 7% of the shifts' mean size"}, "clean_face's_top_atoms'_binding_energies_in_r²SCAN_eV": ["As bonded to 3 In, 0.0 Å deep: 45.21", "In bonded to 3 As, 0.7 Å deep: 449.32"], "structure": {"about": "In Å, with z along the outward normal. The atoms with lines are numbered, and the rest of the species and the slab's nearest atoms follow.", "cell_ang": [[12.903, 0.0, 0.0], [0.0, 12.165, 0.0], [0.0, 0.0, 24.0]], "atoms": ["Si1 0.00 0.00 0.00", "N2 -2.38 -3.30 0.07", "C3 -1.69 0.65 0.45", "C4 -3.58 -3.51 0.86", "In5 -2.59 -2.54 -1.86", "As6 -0.21 -1.22 -2.02", "C 1.17 1.45 -0.22", "H 2.13 1.14 -0.64", "H 0.69 2.17 -0.88", "H 1.35 1.94 0.74", "H -1.63 1.30 1.32", "H -2.38 -0.17 0.67", "H -2.13 1.22 -0.37", "C 0.62 -1.20 1.29", "H -0.06 -2.05 1.36", "H 0.67 -0.71 2.27", "H 1.62 -1.56 1.05", "C -1.41 -4.33 0.33", "H -0.51 -4.18 -0.27", "H -1.78 -5.35 0.11", "H -1.11 -4.33 1.39", "H -4.31 -2.72 0.66", "H -3.34 -3.47 1.93", "H -4.07 -4.48 0.67", "In 2.14 -2.29 -2.44", "As -4.54 -0.81 -1.67", "In -0.17 0.43 -4.10", "As -2.32 -4.11 -4.01", "In 2.05 3.87 -2.44", "As -0.10 5.14 -1.71", "As 4.16 -0.90 -1.67", "In -2.29 3.89 -2.40", "As -4.43 5.18 -1.68", "As 2.02 1.90 -4.13"]}, "run_times": ["the ground state of a slab in VASP, in PBEsol and then r²SCAN, with its answer to a field (82 atoms): 1,045 s on 16 vCPUs (Intel Xeon).", "the ground state of a slab in VASP, in PBEsol and then r²SCAN and then HSE06 (82 atoms): 3,340 s on 16 vCPUs (AMD EPYC).", "a core hole of a slab in VASP, in PBEsol and then r²SCAN, 6 runs (82 atoms): 427 to 694 s each on 16 vCPUs (AMD EPYC, Intel Xeon).", "a core hole of a slab in VASP, in PBEsol and then r²SCAN and then HSE06, 6 runs (82 atoms): 1,220 to 2,199 s each on 16 vCPUs (AMD EPYC, Intel Xeon)."]}